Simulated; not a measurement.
{"formula": "Ti3MoN4", "space_group": "Pm-3m", "property": "lattice thermal conductivity", "of": {"temperature_K": 300}, "method": {"name": "harmonic phonons by finite displacements in r²SCAN", "program": "Our DFT code for the forces and phonopy 4.13 for the interpolation, with our own scripts for the force constants and sums", "known_error": "In our tests of r²SCAN, 11 of 136 crystals with a measured structure had an imaginary mode, and in 7 crystals whose lowest mode was at 20i to 73i cm⁻¹, VASP's lay within 9 cm⁻¹ of it."}, "notes": ["The electrons are smeared by 0.15 eV, which weakens any anomaly that comes from the Fermi surface.", "In a metal an imaginary mode can depend on the functional: in our test on a compound without moments, one of about 70i cm⁻¹ in r²SCAN was a real 75 in PBEsol.", "The k-points can move a metal's low modes far: in our tests a denser mesh raised one by half in one metal, and made a large imaginary one real in another."], "caution": "Some of these results are doubtful; see the notes after them.", "values": {"conductivity_W_per_m_K": null}, "structure": {"cell": {"a": 4.254}, "sites": [["Ti", "3c", 0, 0.5, 0.5], ["Mo", "1a", 0, 0, 0], ["N", "1b", 0.5, 0.5, 0.5], ["N", "3d", 0.5, 0, 0]], "relaxed_in": "r²SCAN", "starting_structure": "an ordered model of a disordered alloy, made by putting other elements into a structure from the Materials Project or the Crystallography Open Database and relaxing it with the learned potential PET-OMat"}, "ground_state": {"method": "r²SCAN", "program": "our DFT code", "energy_above_hull_meV_per_atom": 95, "magnetic_order": "none"}, "notes_on_the_results": {"notes": ["No conductivity was calculated, since the Boltzmann equation needs every phonon to be real.", "The imaginary modes weren't calculated again with more k-points, although too few can make one where the bands are steep.", "There are imaginary modes at 2 of the 5 wavevectors that were calculated. The lowest calculated mode is 106i cm⁻¹ at Γ. It has 56% of its kinetic energy on Mo, 31% on Ti and 13% on N. Mo moves furthest. So the crystal, as calculated, would distort at 0 K, unless zero-point motion prevents it. Heat can make such a structure stable, which harmonic phonons can't show."]}, "run_times": {"this_property": ["Our DFT code, r²SCAN single point (8 atoms, 1,024 k-points): 4 s on 4 vCPUs (AMD EPYC).", "Our DFT code, r²SCAN single point, 14 runs: from 13 s (8 atoms, 1,024 k-points) to 80 s (32 atoms, 256 k-points) on 16 vCPUs (AMD EPYC), summing to 8.9 min.", "phonopy, phonon spectrum and thermal properties from given force constants (8 atoms): 2 s on 4 vCPUs (Intel Xeon).", "phonopy, phonon density of states from given force constants (8 atoms): 2 s on 4 vCPUs (Intel Xeon).", "Together these used 2.4 vCPU-hours."]}}